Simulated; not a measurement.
{"formula": "NaCdIn2(PO4)3", "space_group": "C2/c", "property": "Bader charges", "method": {"name": "r²SCAN, with Bader's analysis of the density", "program": "our DFT code", "known_error": "In our tests on over 100 crystals, our DFT code's and VASP's mean charges of an element differed by 0.01 e in the median, and by about 0.3 e at most, in perchlorates, where our DFT code's match a calculation with all the electrons."}, "notes": ["Sites are numbered by element in the order of the structure's list, and are given only where an element's atoms differ by 0.05 e or more.", "A Bader charge is not an oxidation state: in a salt it's usually smaller, and in an alloy it also counts how the atoms share the space.", "Our own script averages the atoms' charges, and gives any maximum of the density on a bond between two like atoms of a non-metal or metalloid to those atoms.", "The remaining notes are on the crystal's structure and ground state.", "The gap in r²SCAN is typically 20 to 30% too narrow, by our tests."], "structure": {"cell": {"a": 12.568, "b": 12.994, "c": 6.599, "beta": 115.32}, "sites": [["Na", "4a", 0, 0, 0], ["Cd", "4e", 0, 0.2378, 0.25], ["In", "8f", 0.2199, 0.3499, 0.131], ["P", "4e", 0, 0.7873, 0.25], ["P", "8f", 0.2443, 0.3901, 0.6364], ["O", "8f", 0.0471, 0.282, 0.9606], ["O", "8f", 0.0932, 0.1401, 0.7351], ["O", "8f", 0.1257, 0.1009, 0.3151], ["O", "8f", 0.1732, 0.3373, 0.4064], ["O", "8f", 0.1914, 0.4943, 0.6458], ["O", "8f", 0.2298, 0.3192, 0.8151]], "relaxed_in": "r²SCAN", "starting_structure": "a measured one from the Crystallography Open Database"}, "values": {"mean_charges_e": {"Na": 0.9, "Cd": 1.44, "In": 2.11, "P": 3.88, "O": -1.52}, "charges_of_unlike_sites_e": {"O1": -1.5, "O2": -1.54, "O3": -1.55, "O4": -1.5, "O5": -1.51, "O6": -1.51}, "mean_basin_volumes_Å3": {"Na": 8.7, "Cd": 14.6, "In": 11.7, "P": 2.8, "O": 15.0}}, "ground_state": {"method": "r²SCAN", "program": "our DFT code", "energy_above_hull_meV_per_atom": 0, "magnetic_order": "none"}, "notes_on_the_results": {"notes": ["The basins leave out 4% of the cell, where the density is under 0.001 electrons per bohr³."]}, "run_times": {"this_property": ["Our DFT code, r²SCAN single point with Bader charges (38 atoms, 90 k-points): 41 s on 16 vCPUs (AMD EPYC)."]}}